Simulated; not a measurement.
{"layers_of": "Al", "formula": "Al", "series": "Only the coverage changes.", "face": "RuAl(110)", "about": "Part of a network of reactions for the thermal atomic layer deposition of RuAl on itself. The slab was cut from the crystal at rev-vdW-DF2's lattice (a = 2.993 Å), and is 6.3 Å thick, with its lowest 50% of atoms held and Al and Ru outermost. In rev-vdW-DF2 its surface energy is 42% above that of the lowest face that was tried, (100), at chemical potentials midway between those of the film's equilibria with its two neighbouring solids. In rev-vdW-DF2's tests of this slab with Cl, CO and an adatom, a finer k-mesh than the energies' moved an energy of adsorption by up to 0.007 eV (0.4%), a wider cell (where the site was the same) by 0.01 eV (0.6%), and more held layers by 0.05 eV (2.7%), where the percentages are of those energies' mean size. The clean slab has no moment in rev-vdW-DF2, but r²SCAN+rVV10 has a magnetic state that is 1 meV an atom lower, which isn't used.", "method": "Plane-wave PAW DFT in our DFT code. rev-vdW-DF2 made the structures and vibrations, from starts that learned potentials proposed, and r²SCAN+rVV10, optB88-vdW and RPBE are single points on those structures. optB88-vdW is close kin to rev-vdW-DF2, so their agreement shows little. RPBE has no dispersion, so it binds large fragments too weakly, to the slab and to each other. A star marks what is adsorbed. Energies are electronic, with no zero-point energy unless they say so. PET-MAD ran with D3 dispersion. The slab is Al32Ru32, with its lowest 32 atoms held, in a cell of 1.01 nm² by 22.5 Å, with a dipole correction. Its k-mesh is 2×2 shifted for structures and 3×3 for energies, which are extrapolated from a Gaussian smearing of 0.2 eV. Each energy had a search for lower electronic states. rev-vdW-DF2's also tested for a magnet, and the other methods have spin only where it found one. Each layer is the lowest that was found with every copy whole and touching the slab, and with no atom of the slab over about 1.8 Å from its site. It has to repeat with the cell, so an order that doesn't fit is missed. Copies may not come within bonding distance, of about 1.25 single bonds, except by metal, Si or B atoms, or as bare P. Nothing here tests a layer against breaking up, or against a compound of the film.", "known_errors": ["Against 9 binding energies of H, O and small molecules on Ru, Rh and Ir, derived from measurements, the mean absolute error was 0.33 eV (29% of the mean size) in rev-vdW-DF2, 0.49 (43%) in r²SCAN+rVV10, 0.33 (29%) in optB88-vdW and 0.29 (25%) in RPBE. In rev-vdW-DF2, all of them were too strong. RPBE's error is mostly that of NH₃ and two alkanes, which it binds too weakly or not at all. In rev-vdW-DF2, 7 differences between them of over 0.2 eV (0.61 on average) were 25% off, and 100% had the right sign. So rev-vdW-DF2 missed our pass mark (0.2 eV and 25%, with differences under 50% off and 85% right in sign). Trends between faces are barely tested. No measured case had a halogen, a precursor or a large ligand, or was on Mo or a compound.", "Against the 7 densest layers seen in vacuum on Ru and Rh, the mean absolute error was 0.10 of a layer (17% of the mean size) in rev-vdW-DF2, 0.14 (23%) in r²SCAN+rVV10, 0.10 (17%) in optB88-vdW and 0.08 (14%) in RPBE. Ours end where one more molecule binds by under 30 kT, partly at assumed temperatures, and Cl's and Br's were 56% and 31% too dense in rev-vdW-DF2, though slow sticking may limit the measured ones. Against 2 measured falls of binding with coverage on Ru, the mean absolute error was 0.18 eV (41% of the mean size) in rev-vdW-DF2, 0.15 (34%) in r²SCAN+rVV10, 0.18 (40%) in optB88-vdW and 0.07 (16%) in RPBE. So rev-vdW-DF2 met our pass mark (20% in the layers, and 0.2 eV and 50% in the falls). No measured case was of a large ligand, or on Mo or a compound.", "For 42 random fragments and faces, a search twice as long from another seed differed by 0.010 eV a copy on average over 216 counts (4% of their mean change with coverage), and 0.24 at worst, where no atom of the slab had moved by over 0.8 Å. Where one had, it was 0.037 eV a copy on average over 69 counts (11% of their mean change with coverage), and 0.23 at worst.", "In 54 random cases with no spin in the narrower cells, VASP's r²SCAN+rVV10 gave the changes in a copy's mean energy with coverage within 0.011 eV of this program's on average (2.4% of their mean size), and 0.05 eV at worst."], "search": "At each count the learned potential PET-MAD began 64 to 80 relaxations, of ordered and random arrangements and of changes to the lowest. Another learned potential also ranked the lowest, with short anneals. DFT relaxed up to 4 of each count, and a lower one may exist.", "reaction": "Al(solid) → Al*", "how_to_read": "A further copy's energy is the mean for those added since the row before. Structures have z from the clean slab's highest atom. Only the last listed copy vibrates, with everything else still, and it needn't be a typical one.", "clean_face_in_rev-vdW-DF2": {"sides_Å": [[10.37, 0.0], [-3.46, 9.77]], "repeats_of_its_smallest_cell": 8, "work_function_eV": 4.91, "highest_atoms_Å": "Al 6.91 6.11 -2.12; Al 1.73 6.11 -2.12; Al 5.18 3.67 -2.12; Al 8.64 1.22 -2.12; Al 0.00 3.67 -2.12; Al 3.46 1.22 -2.12; Al 3.46 8.55 -2.12; Al -1.73 8.55 -2.12; Ru 4.32 6.11 -2.13; Ru -0.86 6.11 -2.13; Ru 2.59 3.67 -2.13; Ru 6.05 1.22 -2.13; Ru 7.78 3.67 -2.13; Ru 0.86 1.22 -2.13; Ru 0.86 8.55 -2.13; Ru 6.05 8.55 -2.13; Al 5.18 7.33 0.00; Al 0.00 7.33 0.00; Al 3.46 4.89 0.00; Al 6.91 2.44 0.00; Al -1.72 4.88 0.00; Al 1.73 2.44 0.00; Al 5.18 0.00 0.00; Al 0.00 0.00 0.00; Ru 6.05 4.89 -0.03; Ru 0.87 4.89 -0.03; Ru 4.32 2.44 -0.03; Ru 7.78 0.00 -0.03; Ru -0.86 2.44 -0.03; Ru 2.59 0.00 -0.03; Ru 2.59 7.33 -0.03; Ru -2.59 7.33 -0.03"}, "layers": [{"copies": 1, "per_nm²": 1.0, "each_further_copy_eV": {"rev-vdW-DF2": -0.88, "r²SCAN+rVV10": -0.86, "optB88-vdW": -0.93, "RPBE": -0.63, "range": "0.30 eV, 36% of their mean size (0.07 eV without RPBE)", "signs": "agree"}, "in_rev-vdW-DF2": {"copies_by_their_bonds": {"Al to 2 Al and 2 Ru": 1}, "bonds_to_the_slab_Å": {"Al–Al": "2.84", "Al–Ru": "2.41"}, "mean_bader_charge_e": 0.94, "work_function_eV": 4.69, "largest_move_of_a_slab_atom_Å": 0.08, "the_last_copy's_wavenumbers_cm-1": "146 208 296", "structure_Å": "Al 1.73 6.11 1.85"}}, {"copies": 4, "per_nm²": 3.9, "each_further_copy_eV": {"rev-vdW-DF2": -0.95, "r²SCAN+rVV10": -0.97, "optB88-vdW": -0.99, "RPBE": -0.72, "range": "0.27 eV, 30% of their mean size (0.04 eV without RPBE)", "signs": "agree"}, "mean_of_all_copies_eV": {"rev-vdW-DF2": -0.93, "r²SCAN+rVV10": -0.94, "optB88-vdW": -0.97, "RPBE": -0.7}, "in_rev-vdW-DF2": {"copies_by_their_bonds": {"Al to 2 Al and 2 Ru": 4}, "bonds_to_the_slab_Å": {"Al–Al": "2.87 to 2.89", "Al–Ru": "2.38 to 2.44"}, "to_the_nearest_other_copy_Å": "3.17 to 3.18", "mean_bader_charge_e": 0.93, "work_function_eV": 4.21, "largest_move_of_a_slab_atom_Å": 0.09, "the_last_copy's_wavenumbers_cm-1": "132 218 296", "structure_Å": "Al 6.89 6.01 1.90; Al 8.62 1.13 1.90; Al 0.02 3.76 1.90; Al -1.71 8.65 1.90"}}, {"copies": 6, "per_nm²": 5.9, "each_further_copy_eV": {"rev-vdW-DF2": -0.92, "r²SCAN+rVV10": -1.0, "optB88-vdW": -0.94, "RPBE": -0.78, "range": "0.22 eV, 24% of their mean size (0.08 eV without RPBE)", "signs": "agree"}, "mean_of_all_copies_eV": {"rev-vdW-DF2": -0.93, "r²SCAN+rVV10": -0.96, "optB88-vdW": -0.96, "RPBE": -0.73}, "in_rev-vdW-DF2": {"copies_by_their_bonds": {"Al to 2 Al and 2 Ru": 6}, "bonds_to_the_slab_Å": {"Al–Al": "2.89 to 2.99", "Al–Ru": "2.39 to 2.44"}, "to_the_nearest_other_copy_Å": "2.98 to 3.18", "contacts_of_bonding_length_between_copies": {"Al–Al": 4}, "mean_bader_charge_e": 0.92, "work_function_eV": 4.17, "largest_move_of_a_slab_atom_Å": 0.12, "the_last_copy's_wavenumbers_cm-1": "119 214 268", "structure_Å": "Al 6.86 6.03 1.91; Al 8.70 1.19 2.00; Al -0.06 3.70 2.00; Al 3.51 8.51 2.00; Al -1.68 8.63 1.91; Al 1.68 6.15 2.00"}}, {"copies": 8, "per_nm²": 7.9, "each_further_copy_eV": {"rev-vdW-DF2": -1.03, "r²SCAN+rVV10": -1.1, "optB88-vdW": -1.05, "RPBE": -0.88, "range": "0.22 eV, 22% of their mean size (0.07 eV without RPBE)", "signs": "agree"}, "mean_of_all_copies_eV": {"rev-vdW-DF2": -0.95, "r²SCAN+rVV10": -1.0, "optB88-vdW": -0.98, "RPBE": -0.77}, "in_rev-vdW-DF2": {"copies_by_their_bonds": {"Al to 2 Al and 2 Ru": 6, "Al to 1 Al and 2 Ru": 2}, "bonds_to_the_slab_Å": {"Al–Al": "2.68 to 3.03", "Al–Ru": "2.41 to 2.54"}, "to_the_nearest_other_copy_Å": "2.82 to 3.01", "contacts_of_bonding_length_between_copies": {"Al–Al": 9}, "mean_bader_charge_e": 0.88, "work_function_eV": 4.12, "largest_move_of_a_slab_atom_Å": 0.22, "the_last_copy_is_bonded": "Al to 1 Al and 2 Ru", "the_last_copy's_wavenumbers_cm-1": "166 171 261", "structure_Å": "Al 3.51 8.50 1.99; Al 0.07 3.64 1.99; Al 8.75 1.14 1.98; Al 8.52 8.63 1.98; Al 3.41 1.27 1.99; Al 4.61 4.07 2.06; Al 6.85 6.14 1.99; Al 2.31 5.70 2.06"}}, {"copies": 9, "per_nm²": 8.9, "each_further_copy_eV": {"rev-vdW-DF2": -0.3, "r²SCAN+rVV10": -0.48, "optB88-vdW": -0.29, "RPBE": -0.32, "range": "0.19 eV, 55% of their mean size (0.19 eV without RPBE)", "signs": "agree"}, "mean_of_all_copies_eV": {"rev-vdW-DF2": -0.88, "r²SCAN+rVV10": -0.94, "optB88-vdW": -0.91, "RPBE": -0.72}, "in_rev-vdW-DF2": {"copies_by_their_bonds": {"Al to 2 Al and 2 Ru": 9}, "bonds_to_the_slab_Å": {"Al–Al": "2.89 to 3.10", "Al–Ru": "2.40 to 3.00"}, "to_the_nearest_other_copy_Å": "2.63 to 2.79", "contacts_of_bonding_length_between_copies": {"Al–Al": 10}, "mean_bader_charge_e": 0.81, "work_function_eV": 4.28, "largest_move_of_a_slab_atom_Å": 0.31, "the_last_copy's_wavenumbers_cm-1": "116 237 270", "structure_Å": "Al 8.59 1.20 1.99; Al 1.72 6.44 2.06; Al -1.41 8.65 2.06; Al 3.51 1.25 1.99; Al 6.92 5.78 2.06; Al -0.32 3.57 2.06; Al -0.86 6.11 2.46; Al 3.46 8.61 1.99; Al 5.18 3.61 1.99"}}, {"copies": 10, "per_nm²": 9.9, "each_further_copy_eV": {"rev-vdW-DF2": -0.46, "r²SCAN+rVV10": -0.55, "optB88-vdW": -0.45, "RPBE": -0.47, "range": "0.10 eV, 21% of their mean size (0.10 eV without RPBE)", "signs": "agree"}, "mean_of_all_copies_eV": {"rev-vdW-DF2": -0.84, "r²SCAN+rVV10": -0.9, "optB88-vdW": -0.86, "RPBE": -0.69}, "in_rev-vdW-DF2": {"copies_by_their_bonds": {"Al to 2 Al and 2 Ru": 8, "Al to 2 Al and 1 Ru": 2}, "bonds_to_the_slab_Å": {"Al–Al": "2.84 to 3.11", "Al–Ru": "2.42 to 2.85"}, "to_the_nearest_other_copy_Å": "2.65 to 2.70", "contacts_of_bonding_length_between_copies": {"Al–Al": 13}, "mean_bader_charge_e": 0.73, "work_function_eV": 4.38, "largest_move_of_a_slab_atom_Å": 0.37, "the_last_copy_is_bonded": "Al to 2 Al and 2 Ru", "the_last_copy's_wavenumbers_cm-1": "121 242 281", "structure_Å": "Al 6.70 5.81 2.14; Al 8.92 1.18 2.02; Al -0.28 3.71 2.02; Al 3.59 8.30 2.02; Al -1.51 8.85 2.13; Al 1.59 6.35 2.02; Al -1.03 6.22 2.44; Al 6.21 8.44 2.44; Al 5.14 3.60 1.98; Al 3.50 1.29 1.98"}}, {"copies": 12, "per_nm²": 11.8, "each_further_copy_eV": {"rev-vdW-DF2": -0.38, "r²SCAN+rVV10": -0.5, "optB88-vdW": -0.33, "RPBE": -0.43, "range": "0.17 eV, 41% of their mean size (0.17 eV without RPBE)", "signs": "agree"}, "mean_of_all_copies_eV": {"rev-vdW-DF2": -0.76, "r²SCAN+rVV10": -0.83, "optB88-vdW": -0.77, "RPBE": -0.65}, "in_rev-vdW-DF2": {"copies_by_their_bonds": {"Al to 2 Al and 2 Ru": 8, "Al to 1 Al and 2 Ru": 4}, "bonds_to_the_slab_Å": {"Al–Al": "2.80 to 3.10", "Al–Ru": "2.43 to 3.15"}, "to_the_nearest_other_copy_Å": "2.60 to 2.73", "contacts_of_bonding_length_between_copies": {"Al–Al": 24}, "mean_bader_charge_e": 0.61, "work_function_eV": 4.46, "largest_move_of_a_slab_atom_Å": 0.4, "the_last_copy_is_bonded": "Al to 2 Al and 2 Ru", "the_last_copy's_wavenumbers_cm-1": "148 214 284", "structure_Å": "Al -0.10 3.87 2.03; Al 7.57 3.61 2.33; Al 1.83 5.90 2.04; Al 9.13 1.32 2.19; Al 3.56 1.02 2.03; Al 7.40 6.20 2.19; Al 4.53 6.16 2.33; Al 5.84 8.50 2.33; Al 4.69 3.57 2.19; Al -1.83 8.76 2.03; Al 2.96 8.46 2.19; Al 6.26 1.28 2.33"}}, {"copies": 14, "per_nm²": 13.8, "each_further_copy_eV": {"rev-vdW-DF2": -0.26, "r²SCAN+rVV10": -0.36, "optB88-vdW": -0.22, "RPBE": -0.24, "range": "0.14 eV, 52% of their mean size (0.14 eV without RPBE)", "signs": "agree"}, "mean_of_all_copies_eV": {"rev-vdW-DF2": -0.69, "r²SCAN+rVV10": -0.77, "optB88-vdW": -0.69, "RPBE": -0.59}, "in_rev-vdW-DF2": {"copies_by_their_bonds": {"Al to 2 Al and 2 Ru": 8, "Al to 1 Al and 2 Ru": 4, "Al to 2 Al and 1 Ru": 2}, "bonds_to_the_slab_Å": {"Al–Al": "2.80 to 3.08", "Al–Ru": "2.49 to 3.11"}, "to_the_nearest_other_copy_Å": "2.55 to 2.68", "contacts_of_bonding_length_between_copies": {"Al–Al": 32}, "work_function_eV": 4.53, "largest_move_of_a_slab_atom_Å": 0.31, "the_last_copy_is_bonded": "Al to 2 Al and 1 Ru", "the_last_copy's_wavenumbers_cm-1": "100 239 278", "structure_Å": "Al 0.09 3.79 2.13; Al 1.63 5.99 2.13; Al -1.58 8.24 2.17; Al 7.25 6.07 2.16; Al 0.93 8.69 2.33; Al 7.68 3.56 2.34; Al 6.18 8.46 2.49; Al 8.54 1.08 2.10; Al 3.55 8.69 2.10; Al 0.79 1.09 2.33; Al 4.41 6.22 2.33; Al 4.84 3.71 2.17; Al 3.30 1.54 2.17; Al 5.92 1.31 2.48"}}, {"copies": 16, "per_nm²": 15.8, "each_further_copy_eV": {"rev-vdW-DF2": 0.11, "r²SCAN+rVV10": 0.07, "optB88-vdW": 0.16, "RPBE": 0.15, "range": "0.09 eV, 73% of their mean size (0.09 eV without RPBE)", "signs": "agree"}, "mean_of_all_copies_eV": {"rev-vdW-DF2": -0.59, "r²SCAN+rVV10": -0.66, "optB88-vdW": -0.59, "RPBE": -0.5}, "in_rev-vdW-DF2": {"copies_by_their_bonds": {"Al to 2 Al and 1 Ru": 8, "Al to 1 Al and 2 Ru": 8}, "bonds_to_the_slab_Å": {"Al–Al": "2.84 to 3.00", "Al–Ru": "2.54 to 2.81"}, "to_the_nearest_other_copy_Å": "2.59", "contacts_of_bonding_length_between_copies": {"Al–Al": 48}, "mean_bader_charge_e": 0.4, "work_function_eV": 4.39, "largest_move_of_a_slab_atom_Å": 0.19, "the_last_copy_is_bonded": "Al to 2 Al and 1 Ru", "the_last_copy's_wavenumbers_cm-1": "105 221 303", "structure_Å": "Al 2.98 3.39 2.44; Al 9.01 0.96 2.16; Al 2.10 5.84 2.16; Al 7.28 5.85 2.16; Al 3.83 0.96 2.16; Al 6.44 0.95 2.43; Al 6.44 8.28 2.44; Al 5.55 3.40 2.16; Al -1.36 8.29 2.16; Al 3.83 8.29 2.16; Al 4.71 5.83 2.43; Al 1.25 8.28 2.43; Al 0.37 3.41 2.16; Al 1.25 0.95 2.42; Al -0.47 5.83 2.44; Al 8.17 3.39 2.43"}}], "denser_layers": "With 17 copies PET-MAD's relaxations left no such layer: a copy rose out of contact with the slab (32 starts). DFT didn't try that count. So the last row is where the search ended, and a real layer may saturate before or after it.", "lower_structures": ["In rev-vdW-DF2, with 14 in the cell, a start in which a copy rose out of contact with the slab ended 0.39 eV a cell lower, so that layer is at best metastable."], "whether_the_methods_agree_on_further_copies": {"margin_eV": 0.05, "on_each_member's_sign": {"agree": 9, "disagree": 0}, "on_each_pair's_order": {"agree": 31, "disagree": 0, "too_close_to_tell": 5}}, "run_times": ["a search for a fragment's layers with the learned potential PET-MAD (84 atoms): 1,176 s on 16 vCPUs (Intel Xeon).", "anneals by molecular dynamics, and relaxations with a learned potential, and not DFT, 9 runs (65 to 80 atoms): 78 to 130 s each on one shared H100.", "relaxations with a learned potential, and not DFT, 9 runs (65 to 80 atoms): 1 to 2 s each on one shared H100.", "rev-vdW-DF2 relaxation of a slab in our DFT code, 31 runs (64 to 80 atoms): 22 to 115 s each on 16 vCPUs (AMD EPYC, Intel Xeon).", "rev-vdW-DF2 single point on a slab in our DFT code, with a search for lower electronic states, 11 runs (64 to 80 atoms): 40 to 566 s each on 16 vCPUs (AMD EPYC, Intel Xeon).", "r²SCAN+rVV10 single point on a slab in our DFT code, with a search for lower electronic states, 10 runs (64 to 80 atoms): 60 to 359 s each on 16 vCPUs (AMD EPYC, Intel Xeon).", "optB88-vdW single point on a slab in our DFT code, with a search for lower electronic states, 10 runs (64 to 80 atoms): 26 to 161 s each on 16 vCPUs (AMD EPYC, Intel Xeon).", "RPBE single point on a slab in our DFT code, with a search for lower electronic states, 10 runs (64 to 80 atoms): 22 to 78 s each on 16 vCPUs (AMD EPYC, Intel Xeon).", "rev-vdW-DF2 force constants of an adsorbate by finite differences in our DFT code, 9 runs (65 to 80 atoms): 47 to 118 s each on 16 vCPUs (AMD EPYC, Intel Xeon)."]}